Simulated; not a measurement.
{"material": "P6₃/mmc WB₂(0001) on Pm-3m Sc₃InN(111)", "family": "joints between two conductors", "design": {"substrate": "Sc3InN", "film": "WB2", "fit": 1}, "method": "One abrupt interface between two stoichiometric slabs in vacuum, at 0 K, with the film strained to the substrate. Indices are on the axes of each space group's standard setting. Each crystal was relaxed beforehand in r²SCAN+rVV10 in VASP. The learned potential PET-MAD ranked its faces and endings, and with D3 chose the arrangement, and but for magnetic metals and some other magnets set the film's thinning and inner displacements and each slab's far face, which DFT holds as they are. r²SCAN+rVV10 in our DFT code (PAW, 480 eV, dipole correction) relaxed up to 6 Å on each side of the interface, and the same atoms of each slab alone, for up to three pairs of endings. The values are those of the pair with the highest work of separation less the cost of its two cuts, which is the potential's less what the bare slabs gain in DFT.", "check_against_measurements": {"summary": "The works were compared with published values for 30 pairs. The 6 pairs of solid elements, whose values rest on estimated surface energies, were 0.27 J/m² off (root mean square), but the 24 of a metal on a carbide, nitride or boride, mostly measured as liquid drops and then raised by 28% (the median by which the solid metals' calculated surface energies exceed their liquids' measured surface tensions), were 1.3 J/m² too high on average, and their differences hardly beat predicting none (1.15 against 1.26 J/m²). The work functions of 41 faces, nearly all of elements, were 0.31 eV off, and 0.11 eV too low on average. Works between other compounds, and the distance, are unchecked. About a fifth of the library was added after this comparison: most of its magnets, ordered alloys and semimetals, every crystal of over 24 atoms, and those with Pr, Nd or a noble gas.", "properties": {"work of separation": {"bar": "missed, with an error in a change of 1.18 J/m², against a bar of 0.45 and 1.44 for predicting no change", "least_change_taken_as_resolved": "1.45 J/m²"}, "contact potential": {"bar": "missed, with an error in a change of 0.41 eV, against a bar of 0.30 and 0.82 for predicting no change", "least_change_taken_as_resolved": "0.45 eV"}}}, "warnings": ["Nothing tests how far the two crystals would react in time, or whether this interface could be grown. Other faces, endings or oxygen contents can give very different values."], "substrate": {"formula": "Sc3InN", "space_group": "Pm-3m", "lattice_lengths_A": [4.453, 4.453, 4.453], "face": "(111)", "cells_in_the_ending": 1, "outer_planes_before_relaxing": "Sc₃In, N at 1.3 Å, Sc₃In at 2.6 Å", "on_the_relaxed_bare_face": "each element's outermost atom lies at a depth of 0.0 Å for Sc, 0.0 Å for In and 1.4 Å for N", "bare_work_function_eV": 4.03}, "film": {"formula": "WB2", "space_group": "P6_3/mmc", "lattice_lengths_A": [3.006, 3.006, 13.93], "face": "(0001)", "cells_in_the_ending": 1, "outer_planes_before_relaxing": "B₂, W at 1.6 Å", "on_the_relaxed_bare_face": "each element's outermost atom lies at a depth of 0.0 Å for B and 1.5 Å for W", "note": "The lattice lengths are the unstrained crystal's, and the bare levels the strained film's.", "bare_work_function_eV": 6.32}, "fit": "4 cells of WB₂(0001) on 1 of Sc₃InN(111), with [2-1-10] along [10-1], in 34.3 Å² and 73 atoms; the film is strained by +4.8% and +4.8% in the plane and −2.3% along its normal", "values": {"work_of_separation_J_per_m2": 5.1, "shortest_distance_across_A": 2.47, "contact_potential_eV": 2.3}, "standard_errors": {}, "definitions": {"work_of_separation_J_per_m2": "The energy to part the interface into two relaxed slabs, with the film still strained.", "shortest_distance_across_A": "The shortest distance between an atom of the substrate and one of the film.", "contact_potential_eV": "The film's work function less the substrate's, on the bare faces that join."}, "search": ["the learned potential PET-MAD, with D3's dispersion, relaxed 64 placings of 4 pairs of endings, and has a work of separation of 5.22 J/m² for this one", "Sc₃InN ends, before relaxing and in one cell of its face, in Sc₃In, N at 1.3 Å, Sc₃In at 2.6 Å", "WB₂ ends, before relaxing and in one cell of its face, in B₂, W at 1.6 Å"], "other_endings": ["in the same DFT with Sc₃InN ending in N, Sc₃In at 1.3 Å, N at 2.6 Å and WB₂ ending in W, B at 1.6 Å, B at 2.2 Å, which ranks 0.34 J/m² behind: contact potential +0.34 eV and work of separation 4.81 J/m², with a bare work function of 4.53 eV for Sc₃InN, a bare work function of 4.87 eV for WB₂ and W–N nearest across (its joined cell's furthest atom, of N, moved 0.09 Å)", "in the same DFT with WB₂ ending in W, B at 1.6 Å, B at 2.2 Å, which ranks 0.65 J/m² behind: contact potential +0.84 eV and work of separation 4.50 J/m², with a bare work function of 4.87 eV for WB₂ and W–Sc nearest across (its joined cell's furthest atom, of B, moved 0.08 Å)"], "bonding": "shortest distance across 2.47 Å (B–Sc, the film's atom first); contacts within 1.17 times their covalent radii and 0.7 Å of both atoms' shortest: B–Sc 52.4 per nm² at 2.47–2.53 Å", "structure": {"cell_A": [[6.298, 0.0, 0.0], [-3.149, 5.454, 0.0], [0.0, 0.0, 38.4]], "symbols": "N Sc Sc Sc In N Sc Sc Sc In N Sc Sc Sc In N Sc Sc Sc In N Sc Sc Sc In W B B W B B W B B W B B W B B W B B W B B W B B W B B W B B W B B W B B W B B W B B W B B W B B", "substrate_atoms": 25, "positions_from_the_learned_potential_A": [[3.15, 5.45, 6.66], [4.76, 0.89, 7.47], [3.15, 3.67, 7.46], [1.55, 0.89, 7.46], [0.0, 3.63, 7.67], [3.15, 1.81, 8.87], [1.58, 2.72, 10.1], [0.0, 5.45, 10.1], [4.72, 2.73, 10.1], [3.15, 5.45, 10.19], [-0.0, 3.63, 11.43], [-1.57, 4.54, 12.7], [0.0, 1.82, 12.7], [1.57, 4.54, 12.7], [3.15, 1.82, 12.7], [3.15, 5.45, 13.96], [4.71, 0.92, 15.25], [3.15, 3.62, 15.25], [1.59, 0.92, 15.25], [0.0, 3.64, 15.32], [3.14, 1.82, 16.47], [1.61, 2.72, 17.96], [3.14, 0.06, 17.96], [4.68, 2.72, 17.96], [-0.0, 0.01, 17.56], [1.56, 2.74, 31.74], [-0.01, 1.83, 30.3], [1.56, 2.74, 29.64], [-0.01, 1.83, 28.04], [-0.01, 3.65, 26.54], [1.56, 2.74, 26.54], [-0.01, 1.83, 25.02], [1.56, 2.74, 23.46], [-0.01, 1.84, 22.8], [1.55, 2.75, 21.25], [-0.01, 3.65, 19.62], [-0.01, 1.83, 19.7], [4.71, 2.74, 31.74], [3.14, 1.83, 30.3], [4.71, 2.74, 29.64], [3.14, 1.83, 28.04], [3.14, 3.65, 26.54], [4.71, 2.74, 26.54], [3.14, 1.83, 25.02], [4.71, 2.74, 23.46], [3.14, 1.83, 22.79], [-1.57, 2.75, 21.25], [3.14, 3.65, 19.71], [3.14, 1.83, 19.68], [3.14, 0.01, 31.74], [-1.58, 4.56, 30.3], [3.14, 0.01, 29.64], [-1.59, 4.56, 28.04], [1.56, 0.92, 26.54], [3.14, 0.01, 26.54], [-1.59, 4.56, 25.02], [3.14, 0.01, 23.46], [-1.58, 4.56, 22.8], [-0.01, 5.45, 21.25], [1.57, 0.92, 19.71], [-1.58, 4.56, 19.7], [6.29, 0.01, 31.74], [1.56, 4.56, 30.3], [6.29, 0.01, 29.64], [1.56, 4.56, 28.04], [4.71, 0.92, 26.54], [6.29, 0.01, 26.54], [1.56, 4.56, 25.02], [6.29, 0.01, 23.46], [1.56, 4.56, 22.8], [-0.01, 0.02, 21.27], [4.72, 0.92, 19.71], [1.56, 4.56, 19.7]], "relaxed_positions_A": [[3.15, 5.45, 6.66], [4.76, 0.89, 7.47], [3.15, 3.67, 7.46], [1.55, 0.89, 7.46], [0.0, 3.63, 7.67], [3.15, 1.81, 8.87], [1.58, 2.72, 10.1], [0.0, 5.45, 10.1], [4.72, 2.73, 10.1], [3.15, 5.45, 10.19], [0.0, 3.63, 11.43], [-1.57, 4.54, 12.7], [0.0, 1.82, 12.7], [1.57, 4.54, 12.7], [3.15, 1.82, 12.7], [3.15, 5.46, 13.98], [4.7, 0.92, 15.26], [3.15, 3.62, 15.26], [1.59, 0.92, 15.26], [-0.0, 3.64, 15.3], [3.15, 1.82, 16.48], [1.61, 2.71, 17.96], [3.14, 0.06, 17.96], [4.67, 2.71, 17.96], [-0.0, 0.0, 17.59], [1.57, 2.74, 31.74], [-0.0, 1.83, 30.31], [1.57, 2.74, 29.64], [-0.01, 1.82, 28.04], [-0.01, 3.64, 26.54], [1.57, 2.74, 26.54], [-0.01, 1.83, 25.02], [1.57, 2.73, 23.45], [-0.0, 1.82, 22.8], [1.53, 2.75, 21.26], [-0.0, 3.64, 19.58], [-0.01, 1.84, 19.7], [4.72, 2.74, 31.74], [3.14, 1.83, 30.31], [4.72, 2.74, 29.64], [3.14, 1.82, 28.04], [3.14, 3.64, 26.54], [4.72, 2.74, 26.54], [3.14, 1.83, 25.02], [4.71, 2.73, 23.45], [3.14, 1.83, 22.79], [-1.54, 2.76, 21.26], [3.14, 3.63, 19.72], [3.14, 1.83, 19.69], [3.14, 0.01, 31.74], [-1.58, 4.55, 30.31], [3.14, 0.01, 29.64], [-1.58, 4.55, 28.04], [1.57, 0.92, 26.54], [3.14, 0.01, 26.54], [-1.58, 4.55, 25.02], [3.14, 0.01, 23.45], [-1.58, 4.55, 22.8], [-0.01, 5.42, 21.26], [1.58, 0.92, 19.72], [-1.57, 4.55, 19.7], [6.29, 0.01, 31.74], [1.57, 4.55, 30.31], [6.29, 0.01, 29.64], [1.57, 4.55, 28.04], [4.72, 0.92, 26.54], [6.29, 0.01, 26.54], [1.57, 4.55, 25.02], [6.29, 0.01, 23.44], [1.57, 4.55, 22.8], [-0.0, 0.01, 21.26], [4.71, 0.92, 19.72], [1.55, 4.54, 19.7]], "largest_force_eV_per_A": 0.017}, "run_times": ["structure search with the learned potential PET-MAD and D3 (73 atoms): 130 s on 16 vCPUs (AMD EPYC).", "r²SCAN+rVV10 relaxation of a slab in our DFT code, 7 runs (25 to 73 atoms): 38 to 363 s each on 16 vCPUs (Intel Xeon).", "r²SCAN+rVV10 single point of a slab in our DFT code, 7 runs (25 to 73 atoms): 29 to 210 s each on 16 vCPUs (Intel Xeon)."]}